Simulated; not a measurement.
{"film": "amorphous In–Zn oxide (In:Zn = 1:2)", "defect": "one added H", "method": "Plane-wave PAW DFT in VASP 6.6.1, with the potentials In_d, Ga_d_GW, Zn, O and H, at 450 eV, in a periodic amorphous cell of about 72 metal atoms, made self-consistent at the one k-point (¼, ¼, ¼). Each run begins with a rough one in PBEsol, which in a charged cell gives a BRMIX warning, as it starts from neutral atoms. Every run is a single point at a structure that r²SCAN relaxed in our DFT code, in a cell that a learned potential had quenched. A defect's structure is a minimum from a search about one site. It needn't be the lowest there, nor its charge the stable one. The cell has one defect for about 100 O, and a uniform background cancels any charge. Its O are matched to the perfect film's by the least movement, which also names any vacant site, and a distance from the defect is from the nearest of that site and its H. The O K edge is the absorption of X-rays by one O's 1s electron, in the dipole approximation, as the mean of three polarisations. The cell is made self-consistent, without spin, with a whole 1s electron or half of one taken from that O and from the cell, in the meta-GGA r²SCAN or LAK. With that density held, the empty levels are found at four special k-points. A line's energy is its level, plus the cost in total energy of the whole hole in the same functional, plus one constant for each method, which puts crystalline ZnO's highest peak at 537.6 eV, the median of seven published spectra, which span 1.1 eV. Lines are Gaussians, 1 eV wide at half height, and there are no vibrations or excitations of a second electron. Everything is for 528 to 548 eV. The edge is where the cross-section first reaches 0.25 Mb, the mean energy is weighted by it, and a peak is a maximum that stands out by 3% of the highest. An initial-state shift is the depth of r²SCAN's 1s level with no hole, less the mean in the perfect cell. For that, the levels of the half of the atoms that lie furthest from the defect are aligned with the perfect cell's. The O is the hydroxyl's, or at a vacancy the one within 4 Å whose level the vacancy changes most, up or down. It's compared with the O at the same site of the perfect film. A film's spectrum would be the mean over all its O. The initial-state shifts aren't corrected for the charged defect's periodic images or background. In, Ga and Zn count as bonded to O within 2.65, 2.35 and 2.5 Å, and to H within 2.45, 2.2 and 2.25, and H to O within 1.3.", "film's_making": "The film is modelled by 7 cubic, periodic and stoichiometric cells of 156 atoms, with no surface and no hydrogen of their own. A learned potential cooled each from a melt, at 10 K/ps from 1,900 to 700 K, at no pressure. 1 more of this film's cells was dropped for beginning to crystallise. r²SCAN relaxed the cells to zero pressure, though a cube keeps a shear stress of about 1 GPa, and aged them: it put a vacancy (neutral, and +2) or a proton at each O, or a hydride beside each metal atom, relaxed, undid that and relaxed again, and kept any form that was over 0.04 eV lower with no O–O or metal–metal bond. A wider search can still find lower ones. A sputtered or ALD film isn't made so, and its structure may differ.", "known_errors": "At three sites in r²SCAN with a whole hole, a 3×3×3 mesh in place of the four k-points changed the cross-section by 1% on average, and moved the edge and peaks by at most 0.1 eV, though a faint peak can come or go. No larger cell was tried, and no second code has repeated a spectrum.", "lab_check": "Six measured peaks of crystalline β-Ga₂O₃, In₂O₃ and Mg(OH)₂ were compared with our nearest ones. On the scale that we had fixed beforehand, from the highest peaks of ZnO and MgO, r²SCAN's with a whole hole were 1.0 eV off on average, or 30% of the peaks' spacing, which misses our bar of 15%. That matched different peaks of MgO, so after seeing the spectra we set the scale here on ZnO alone. On it the miss is 0.5 eV (15%) with a whole hole in either functional, which is no fresh test. Half a hole does as well on the oxides, but gives no separate first peak in the hydroxide. The heights weren't checked, and we found no measured spectrum of a film like these or of a defect.", "series": "O K edges: added H atoms in amorphous In–Zn oxide (In:Zn = 1:2)", "cell": {"name": "cell 1, site 154", "atoms_with_no_defect": "In24 Zn48 O84", "side_Å": 12.46, "film's_density_g/cm³": 6.17}, "charge": "+1", "hydrogen_is": "a hydroxyl", "atoms_within_4_Å_of_the_defect_or_described_below,_by_their_numbers_in_this_cell,_xyz_in_Å": "H 156: 0.00 0.00 0.00; O 154: 0.66 0.42 -0.57; O 92: -2.02 1.22 -0.65; Zn 38: -0.34 -2.46 0.34; Zn 66: 2.17 -0.91 -1.03; In 14: -0.49 1.42 -2.10; O 114: 1.54 -2.04 0.39; In 4: 1.93 1.62 0.78; Zn 45: -2.74 -0.33 0.35; O 95: 1.22 0.54 2.49; O 126: -0.59 -1.67 2.23; O 113: -2.04 -2.03 -0.39; Zn 65: -0.99 0.29 2.79; Zn 24: -1.61 2.81 0.54; O 84: 0.44 3.14 0.93; In 15: 1.53 -1.65 2.48; O 115: -1.20 -0.26 -3.24; O 85: 3.48 0.18 -0.10; O 129: -1.55 2.14 2.41; Zn 54: -1.90 -1.88 -2.38; O 100: -3.02 -0.46 2.28; O 99: 1.13 1.22 -3.44; O 139: 2.27 2.89 -1.13; O 72: 2.32 -1.27 -2.89", "O": "atom 154", "is": "a hydroxyl's O", "neighbours_(and_how_many_O_each_metal_has)": "Zn at 2.07 Å (4 O), In at 2.16 Å (5 O), In at 2.20 Å (6 O); H at 0.966 Å", "from_the_defect_Å": 0.97, "in_the_perfect_film": "Zn at 2.02 Å (4 O), Zn at 2.04 Å (4 O), In at 2.09 Å (5 O), In at 2.16 Å (6 O)", "moved_from_there_Å": 0.18, "initial-state_shift_in_r²SCAN_eV": 1.38, "of_which_the_change_from_the_perfect_film_eV": 1.4, "absorption_in_the_perfect_film": {"cross-section_in_Mb_at_every_0.5_eV_from_528_eV": {"r²SCAN, whole hole": "0.00 0.00 0.00 0.00 0.00 0.01 0.04 0.10 0.21 0.36 0.61 1.00 1.22 1.04 0.74 0.62 0.71 0.84 0.91 0.91 0.83 0.70 0.61 0.58 0.54 0.49 0.44 0.41 0.42 0.44 0.41 0.36 0.32 0.31 0.34 0.39 0.39 0.35 0.29 0.28 0.31", "r²SCAN, half a hole": "0.00 0.00 0.00 0.00 0.01 0.04 0.08 0.15 0.24 0.35 0.60 0.96 1.18 1.04 0.77 0.70 0.80 1.00 1.11 1.10 1.02 0.90 0.81 0.75 0.68 0.63 0.58 0.55 0.56 0.55 0.49 0.42 0.38 0.39 0.44 0.47 0.44 0.36 0.33 0.35 0.35", "LAK, whole hole": "0.00 0.00 0.00 0.00 0.00 0.01 0.04 0.10 0.21 0.36 0.61 1.00 1.21 1.02 0.72 0.61 0.69 0.81 0.87 0.87 0.80 0.68 0.59 0.55 0.52 0.47 0.43 0.40 0.41 0.43 0.40 0.35 0.32 0.31 0.34 0.38 0.38 0.34 0.28 0.28 0.30"}, "peaks_in_eV_(and_Mb)": {"r²SCAN, whole hole": "534.0 (1.22), 537.2 (0.92), 545.8 (0.40)", "r²SCAN, half a hole": "534.0 (1.18), 537.1 (1.12), 545.6 (0.48)", "LAK, whole hole": "534.0 (1.21), 537.2 (0.88), 545.8 (0.39)"}, "edge_eV": {"r²SCAN, whole hole": 532.15, "r²SCAN, half a hole": 532.07, "LAK, whole hole": 532.14}, "mean_energy_eV": {"r²SCAN, whole hole": 538.48, "r²SCAN, half a hole": 538.69, "LAK, whole hole": 538.45}}, "absorption_with_the_defect": {"cross-section_in_Mb_at_every_0.5_eV_from_528_eV": {"r²SCAN, whole hole": "0.00 0.00 0.00 0.00 0.00 0.00 0.00 0.00 0.01 0.05 0.16 0.36 0.63 0.86 1.03 1.13 1.10 0.91 0.70 0.61 0.75 0.93 0.96 0.90 0.81 0.70 0.65 0.66 0.67 0.64 0.55 0.51 0.49 0.45 0.41 0.36 0.32 0.30 0.30 0.35 0.44", "r²SCAN, half a hole": "0.00 0.00 0.00 0.00 0.00 0.00 0.00 0.00 0.01 0.04 0.09 0.18 0.32 0.51 0.80 1.06 1.11 0.95 0.70 0.66 0.83 1.03 1.13 1.06 0.94 0.86 0.83 0.83 0.82 0.76 0.72 0.73 0.68 0.61 0.53 0.46 0.39 0.36 0.38 0.43 0.51", "LAK, whole hole": "0.00 0.00 0.00 0.00 0.00 0.00 0.00 0.00 0.01 0.06 0.21 0.42 0.67 0.84 0.95 1.04 1.09 0.96 0.75 0.61 0.68 0.88 0.93 0.88 0.80 0.71 0.64 0.62 0.64 0.63 0.56 0.48 0.47 0.44 0.41 0.37 0.32 0.30 0.29 0.32 0.40"}, "peaks_in_eV_(and_Mb)": {"r²SCAN, whole hole": "535.7 (1.14), 538.8 (0.96)", "r²SCAN, half a hole": "535.8 (1.12), 539.0 (1.13)", "LAK, whole hole": "535.9 (1.09), 538.9 (0.93)"}, "edge_eV": {"r²SCAN, whole hole": 533.26, "r²SCAN, half a hole": 533.77, "LAK, whole hole": 533.11}, "mean_energy_eV": {"r²SCAN, whole hole": 539.42, "r²SCAN, half a hole": 540.1, "LAK, whole hole": 539.36}}, "change_from_the_perfect_film_eV": {"edge": {"r²SCAN, whole hole": 1.11, "r²SCAN, half a hole": 1.69, "LAK, whole hole": 0.97}, "mean energy": {"r²SCAN, whole hole": 0.94, "r²SCAN, half a hole": 1.4, "LAK, whole hole": 0.9}}, "run_times": ["r²SCAN ground state, with core levels and field gradients, in VASP, 2 runs (156 to 157 atoms): 585 to 678 s each on 16 vCPUs (AMD EPYC, Intel Xeon).", "r²SCAN single point with a core hole, and its absorption at that density, in VASP, 2 runs (156 to 157 atoms): 1,253 to 1,738 s each on 16 vCPUs (AMD EPYC).", "r²SCAN single point with half a core hole, and its absorption at that density, in VASP, 2 runs (156 to 157 atoms): 1,051 to 1,722 s each on 16 vCPUs (AMD EPYC, Intel Xeon).", "LAK single point with a core hole, and its absorption at that density, in VASP, 2 runs (156 to 157 atoms): 2,183 to 3,454 s each on 16 vCPUs (AMD EPYC, Intel Xeon).", "LAK ground state, with core levels and field gradients, in VASP, 2 runs (156 to 157 atoms): 522 to 831 s each on 16 vCPUs (AMD EPYC)."]}